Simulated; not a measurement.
{"material": "amorphous Ga₂₅Ge₁₄Se₆₁", "nominal_atomic_percent": {"Ga": 25.0, "Ge": 14.0, "Se": 61.0}, "how_its_cells_were_made": "A learned potential (a NEP) cooled 6 melts of about 100 atoms (starting temperature 1200 K) at 0.7 K/ps, under 0.3 GPa, and another, PET-MAD, annealed them. VASP, in r²SCAN+rVV10 without spin, then relaxed each glass's atoms and volume at 0 K. The melts were cooled under a load, which was chosen to bring six trial glasses near their measured densities. So fast a quench leaves more disorder than a real glass has, and the composition may really crystallise or unmix.", "cell": "Number 2 of 6. One cell's values scatter about the glass's.", "atoms_in_the_cell": {"Ga": 26, "Ge": 14, "Se": 62}, "structure": {"method": "A learned potential's quench, last relaxed in r²SCAN+rVV10 by our DFT code.", "cubic_cell_side_angstrom": 14.021, "positions_angstrom": {"Ga": [[7.55, 7.84, 8.92], [2.35, 13.77, 3.87], [11.41, 12.14, 2.23], [1.18, 5.33, 5.53], [0.75, 4.6, 9.16], [4.45, 5.31, 3.4], [5.74, 1.61, 4.98], [3.64, 3.21, 11.93], [10.24, 7.01, 2.48], [4.3, 12.23, 6.4], [11.53, 10.22, 4.66], [8.65, 12.32, 13.46], [12.61, 6.84, 5.95], [8.61, 11.12, 9.92], [1.95, 8.32, 13.61], [7.43, 5.03, 7.75], [8.05, 10.07, 2.2], [11.66, 4.17, 0.56], [4.62, 9.14, 2.03], [1.73, 8.09, 3.28], [12.88, 1.5, 8.69], [10.35, 0.66, 0.8], [1.83, 1.12, 10.29], [13.86, 1.26, 2.6], [5.67, 13.06, 1.7], [5.12, 10.13, 8.57]], "Ge": [[6.64, 4.29, 10.73], [12.74, 7.52, 0.17], [1.83, 8.68, 9.98], [7.79, 4.14, 4.01], [9.33, 2.25, 6.59], [10.06, 13.89, 8.52], [10.96, 9.2, 8.13], [8.18, 3.38, 14.01], [1.1, 5.02, 1.59], [2.63, 0.22, 13.86], [5.93, 13.99, 9.1], [2.46, 11.62, 11.25], [6.94, 6.5, 0.99], [4.08, 6.13, 8.77]], "Se": [[6.04, 10.6, 6.45], [1.07, 6.55, 10.58], [12.53, 3.81, 9.04], [13.0, 4.59, 5.33], [9.52, 11.41, 3.62], [12.36, 7.3, 8.27], [4.67, 0.59, 6.84], [1.33, 3.32, 11.2], [10.89, 7.9, 4.66], [13.88, 3.05, 0.9], [5.85, 4.5, 1.68], [10.75, 8.53, 0.77], [4.84, 5.29, 11.84], [11.48, 0.61, 2.91], [8.13, 13.0, 11.27], [0.6, 10.69, 9.92], [1.0, 0.6, 8.18], [0.97, 13.77, 12.2], [2.46, 4.51, 7.39], [5.49, 4.05, 5.28], [2.29, 4.23, 3.53], [8.15, 1.54, 4.52], [3.47, 2.39, 0.19], [8.92, 8.51, 7.15], [4.54, 0.77, 3.05], [8.52, 12.24, 7.76], [10.58, 4.67, 2.6], [12.05, 10.89, 6.86], [7.95, 10.15, 13.87], [3.95, 12.2, 9.01], [7.87, 7.63, 2.97], [13.73, 6.81, 2.36], [0.79, 1.34, 4.74], [0.92, 7.82, 5.54], [4.13, 7.64, 3.94], [11.12, 12.58, 13.88], [7.38, 2.42, 11.87], [10.54, 2.47, 13.28], [3.4, 8.99, 11.79], [2.32, 9.78, 1.62], [3.26, 8.59, 8.07], [6.65, 9.53, 10.35], [13.84, 9.16, 13.01], [12.47, 5.61, 12.88], [1.22, 13.43, 1.66], [7.81, 0.12, 0.86], [11.28, 0.85, 6.57], [13.2, 10.96, 3.14], [9.32, 4.62, 6.27], [6.02, 6.91, 7.19], [8.44, 5.76, 9.92], [10.57, 9.85, 10.36], [2.63, 6.03, 0.16], [5.9, 10.98, 3.04], [8.48, 5.84, 13.42], [5.81, 3.53, 8.63], [8.59, 1.79, 8.75], [5.4, 8.02, 0.1], [2.53, 11.7, 4.97], [4.34, 12.56, 13.79], [4.21, 1.14, 10.74], [11.74, 13.9, 10.11]]}}, "density": {"method": "The volume that VASP's r²SCAN+rVV10 gave after the learned potential's quench.", "known_error": "It was about 4% under the measured density in 32 chalcogenide glasses and films.", "g_per_cm3": 4.65}, "thermal_conductivity": {"method": "Calculated by the harmonic theory of Allen and Feldman, in r²SCAN+rVV10 without spin, by our plane-wave PAW DFT code. That relaxed the cell's atoms again at its volume, to 0.003 eV/Å, and found its force constants by perturbation theory, at 420 eV and Γ. They were interpolated to 4×4×4 wavevectors, with the long-ranged forces of the Born charges. A mode's diffusivity sums its couplings to the others by the heat flux, and we gave that sum's delta function a Gaussian's standard deviation of 0.44 meV, which is four spacings of the lower half of the modes. The modes have Bose–Einstein statistics, and the structure is frozen at every temperature. Anharmonicity, the long free paths of sound waves, any electrons' heat and a film's interfaces are left out.", "known_error": "It usually reads low, and it failed its check on changes. For about 35 chalcogenide glasses and films at room temperature, it gave a median of about 0.75 of the measured value, and 0.6 to 1.15 for eight in ten. Most bulk selenides read about 0.7, as did Ge₂Sb₂Te₅, the best-measured film, while one laboratory's films and two Te-rich glasses mostly read high. It followed the changes among bulk Ge–Ga–Se glasses, but among like tellurides it did worse than assuming none. Other temperatures are unchecked, and many such glasses soften or crystallise below 600 K.", "at_300_k_w_per_m_k": 0.212, "along_x_y_and_z_at_300_k_w_per_m_k": [0.225, 0.229, 0.182], "by_temperature_w_per_m_k": {"100 K": 0.182, "150 K": 0.199, "200 K": 0.206, "250 K": 0.21, "300 K": 0.212, "400 K": 0.214, "500 K": 0.215, "600 K": 0.216}}, "dielectric_response": {"method": "Perturbation theory in r²SCAN+rVV10 by our DFT code, on one shifted k-point, with the ions' part from the harmonic modes at Γ. One soft mode can dominate that part in a cell.", "known_error": "These weren't checked against measurements, and defect levels in a quenched cell's gap can inflate them. In 99 chalcogenide cells the electronic constant was a median 6% above that of a method in VASP, and the static one 9%.", "electronic_dielectric_constant": 7.07, "static_dielectric_constant": 13.1, "mean_born_charges_e": {"Ga": 2.49, "Ge": 2.57, "Se": -1.62}}, "run_times": ["r²SCAN+rVV10 relaxation, perturbation theory with a field and Allen–Feldman sums in our DFT code (102 atoms): 3,284 s on 16 vCPUs (AMD EPYC)."]}